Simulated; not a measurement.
{"formula": "RbPbYCl6", "space_group": "P-31c", "property": "effective masses", "method": {"name": "r²SCAN+rVV10 without spin–orbit coupling or phonons, as the bare bands' conductivity masses, averaged over each edge's carriers at 300 K", "program": "The DFT code and BoltzTraP2 26.3.1"}, "notes": ["A carrier's mass is the harmonic mean over directions.", "The distance to the next band is the least at one k-point, among the states within 0.1 eV of the edge.", "A density-of-states mass gives the effective density of states at 300 K, and can lie under the conductivity mass where a band isn't parabolic.", "Spin–orbit coupling on its heavy atoms can change the masses markedly.", "Coordinates of k are in the reciprocal axes of the conventional cell.", "The remaining notes are on the crystal's structure and ground state.", "The gap of a halide in r²SCAN+rVV10 is typically 25 to 35% too narrow, by our tests.", "With spin–orbit coupling a gap in r²SCAN+rVV10 is usually too narrow, so it needn't be nearer the real one than the gap without."], "caution": "Some of these results are doubtful; see the notes after them.", "values": {"electron_mass_mₑ": 3.2, "electron_masses_by_direction_mₑ": {"in the ab plane": 3.2, "along c": 3.2}, "electron_density_of_states_mass_mₑ": 2.8, "effective_density_of_conduction_states_at_300_K_per_cm3": 1.2e+20, "conduction_bottom_at": "Γ", "distance_to_the_next_conduction_band_eV": 0.0, "hole_mass_mₑ": 14, "hole_masses_by_direction_mₑ": {"in the ab plane": 13, "along c": 20}, "hole_density_of_states_mass_mₑ": 19, "effective_density_of_valence_states_at_300_K_per_cm3": 2.1e+21, "valence_top_at": "near k = (0.28, 0.22, 0)", "distance_to_the_next_valence_band_eV": 0.0}, "structure": {"cell": {"a": 7.298, "c": 13.123}, "sites": [["Rb", "2b", 0, 0, 0], ["Pb", "2c", "1/3", "2/3", 0.25], ["Y", "2d", "2/3", "1/3", 0.25], ["Cl", "12i", 0.0251, 0.3849, 0.6338]], "relaxed_in": "r²SCAN+rVV10", "starting_structure": "a calculated one from the Alexandria database"}, "ground_state": {"method": "r²SCAN+rVV10", "program": "dft", "energy_above_hull_meV_per_atom": 49, "magnetic_order": "none"}, "notes_on_the_results": {"notes": ["With spin–orbit coupling the conduction bottom is at a point near k = (0.33, 0.33, 0.33), so the electrons' masses may differ from these."], "on_the_method": {"known_error": "We have no test on bands as narrow as its electrons' and holes', whose masses depend strongly on the functional, and whose real carriers often hop as small polarons."}}, "run_times": {"this_property": ["r²SCAN+rVV10 single point with band energies, 5 runs (18 atoms, 32 k-points): from 6 s (bands at 24 k-points) to 28 s (bands at 320 k-points) on 16 vCPUs, summing to 88 s.", "r²SCAN+rVV10 single point with band energies (18 atoms, 32 k-points, bands at 1 k-point): 24 s on 4 vCPUs (Intel Xeon).", "BoltzTraP2, band interpolation and Boltzmann transport (18 atoms, 10 bands, 118 irreducible k-points): 5 s on 4 vCPUs (Intel Xeon).", "Together these used 25 vCPU-minutes."]}}